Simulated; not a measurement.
{"formula": "IrPt2Zn3", "space_group": "Cmmm", "property": "optical response and colour of a metal", "method": {"name": "r²SCAN", "program": "dft", "known_error": "In our tests on 21 metals, its reflectance near 633 nm missed the measured one by 4 percentage points in the median, but by 19 to 28 in copper, TiN and AuAl₂, and in an earlier test by 38 in VN."}, "notes": ["The spectrum is that of independent particles, without local fields or spin–orbit coupling. The free electrons' damping isn't calculated, but taken as 0.1 eV. The transitions between bands are smeared by 0.1 eV, and their lifetimes, which would smooth peaks and dips, are left out.", "A reflectance is a flat surface's at normal incidence, and the colour is that of its mirror reflection in daylight. They and ε are means over polarisations. The film is free-standing and has that mean ε, and the sunlight is AM1.5G. The sphere is far smaller than the wavelength, and a value for a range is a mean over photon energy.", "The lowest plasmon is taken as the first energy at which ε₁ rises through zero with an ε₂ under 2, or under 5 if that zero is sharp. The strongest peak of energy loss can lie far higher. Over 8 eV ε₁ often grazes zero, so the plasmon can be many eV wide, and another zero could have counted. Its energy hasn't been tested against measurement."], "values": {"unscreened_plasma_energy_of_free_electrons_eV": 5.59, "least_unscreened_plasma_energy_over_polarisations_eV": 5.37, "polarisation_of_plasmon_and_onset": "none, as they are those of the mean ε", "lowest_plasmon_eV": 19.71, "interband_onset_eV": null, "reflectance_percent": {"450 nm": 52, "550 nm": 56, "633 nm": 59, "650 nm": 59}, "permittivity_at_633_nm": {"ε1": -4.8, "ε2": 20}, "interband_ε2": {"0.5 eV": 22, "0.75 eV": 23, "1 eV": 30, "1.25 eV": 30, "1.5 eV": 26, "2 eV": 19, "3 eV": 12, "5 eV": 6.0}, "plasmonic_quality_−ε1/ε2_at_633_nm": 0.24, "colour_CIELAB": {"L*": 80, "a*": 0, "b*": 4, "C*": 4}, "sunlight_absorbed_by_an_opaque_piece_percent": 39, "daylight_through_a_10_nm_film_percent": 25, "width_of_hyperbolic_range_eV": 0.0, "absorption_of_a_small_sphere_in_water_um2_per_um3": {"400 to 700 nm": 18, "700 to 1350 nm": 5.1}, "mean_interband_ε2_from_800_to_2500_nm": 27}, "structure": {"cell": {"a": 4.28, "b": 12.84, "c": 6.055}, "sites": [["Ir", "4i", 0, 0.3339, 0], ["Pt", "2a", 0, 0, 0], ["Pt", "2d", 0, 0, 0.5], ["Pt", "4j", 0, 0.3348, 0.5], ["Zn", "4l", 0, 0.5, 0.2452], ["Zn", "8n", 0, 0.1681, 0.2453]], "relaxed_in": "r²SCAN", "starting_structure": "a calculated one from the Alexandria database"}, "ground_state": {"method": "r²SCAN", "program": "dft", "energy_above_hull_meV_per_atom": 13, "magnetic_order": "none"}, "notes_on_the_results": {"notes": ["The free electrons' plasma energy is 5.59 eV (5.7 along a, 5.7 along b and 5.4 along c). The mean ε₁ first rises through zero at 4.50 eV, but with an ε₂ of 6.5 that is too damped to count as a plasmon. The lowest zero that is sharp, or has little loss, is the plasmon at 19.71 eV.", "Up to 8 eV, the mean ε₂ of the transitions between bands has local peaks of 31 at 1.1 eV and 7.6 at 5.8 eV. It is already over 1 at 0.3 eV, the lowest energy that is looked at, so no onset is given. A clear window, in which it stays under 1 just above the plasmon, is looked for only where the plasmon lies under 5 eV.", "At 633 nm, depending on the polarisation, it reflects 60% along a, 62% along b and 54% along c, a contrast of 8 points.", "The absorption of a small sphere of it in water has no strong, clear peak between 0.5 and 5 eV, but rises to 55 μm² per μm³ by 5 eV. The sphere's plasmon needs ε₁ near −3.5 and a small ε₂.", "From 6.20 eV to 6.49 eV, ε₁ is negative for one polarisation and positive for another, and that is the widest of several such stretches. But to count as hyperbolic it has to be larger in size than ε₂ in both, and no such range is 0.05 eV wide. Within that stretch it comes nearest at 6.34 eV, where ε is 0.24 + 6.4i along a, 0.14 + 6.4i along b and −0.24 + 6.4i along c."]}, "run_times": {"this_property": ["r²SCAN single point with independent-particle optics (12 atoms, 360 k-points, 180-point k-mesh for the optics, 173 bands, k·p interpolation between the k-points): 3.0 min on 4 vCPUs (Intel Xeon)."]}}